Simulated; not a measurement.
{"formula": "WCo7", "space_group": "Fm-3m", "property": "magnetic ground state among collinear orders", "method": {"name": "r²SCAN", "program": "dft", "known_error": "On metals of V to Ni other than oxides and halides in our tests, it told rightly whether a magnet has a net moment or is an antiferromagnet in 82 of 96, made strong magnets' net moments 14% too large on average, and gave moments to 13 of 22 that have no magnetic order. Its competing phases and elements may have used one too. Put on one zero, their energies agreed within 0.13 meV per atom in nine of ten, but about one magnetic run in fifty ended in another state."}, "notes": ["The moments are spins alone, and a site's is that within a sphere whose radius is about 0.4 of its atom's shortest bond.", "A label such as Co1 counts that element's sites, in the structure's order.", "The values with spin–orbit coupling rest on a further run, with no atom moved and the spins started along c. All the others leave it out.", "Moments that are too large can reverse the polarisation's sign, as they do in iron.", "r²SCAN puts the magnetic metals Cr, Fe and Co too low in energy beside many of their compounds, so one that has been made can seem unstable, most of all where that element is among its competing phases.", "In our tests r²SCAN made most magnetic metals' net moments too large, a few by over half. A weak moment can be several times too large, and even a large one may not be real."], "caution": "Some of these results are doubtful; see the notes after them.", "structure": {"cell": {"a": 7.088}, "sites": [["W", "4a", 0, 0, 0], ["Co", "4b", 0.5, 0.5, 0.5], ["Co", "24d", 0, 0.25, 0.25]], "relaxed_in": "r²SCAN", "starting_structure": "a calculated one from the Alexandria database"}, "values": {"magnetic_order": "ferromagnetic", "kind_of_order_is_decided_in_this_method": true, "net_moment_μB_per_formula_unit": 8.85, "magnetisation_T": 1.16, "site_moments_μB": {"W": -0.37, "Co1": 2.16, "Co2": 1.32}, "spin_polarisation_at_fermi_level_percent": -61, "with_spin_orbit": {"sizes_of_spin_moments_μB": {"W": 0.38, "Co": {"from": 1.32, "to": 2.15}}, "net_spin_moment_μB_per_formula_unit": 8.84}, "without_it_on_the_same_k_points": {"sizes_of_spin_moments_μB": {"W": 0.38, "Co": {"from": 1.31, "to": 2.16}}, "net_spin_moment_μB_per_formula_unit": 8.8}, "list_of_orders": [{"order": "parallel spins", "energy_meV_per_magnetic_atom": 0}, {"order": "spins opposed in 1/4 of the Co1–Co2 pairs at 2.51 Å and 1/4 of the Co2–Co2 pairs at 2.51 Å", "energy_meV_per_magnetic_atom": 60}, {"order": "spins opposed in 1/3 of the Co1–Co2 pairs at 2.51 Å and half of the Co2–Co2 pairs at 2.51 Å", "energy_meV_per_magnetic_atom": 102}, {"order": "spins opposed in all of the Co1–Co2 pairs at 2.51 Å and none of the Co2–Co2 pairs at 2.51 Å", "energy_meV_per_magnetic_atom": 127}]}, "ground_state": {"method": "r²SCAN", "program": "dft", "energy_above_hull_meV_per_atom": 176}, "notes_on_the_results": {"notes": ["By their coarse meshes of k-points, the list's energies can be several meV off.", "The polarisation is averaged over about 0.1 eV, and is negative since it favours the minority spin.", "The opposed moments on W are too small to count in the order's name, and over 0.5 μB they would make it ferrimagnetic.", "This is the lowest state found from 12 collinear starts. The list's distances and energies, per Co, are from rougher runs with fewer k-points, on the structure relaxed from parallel spins. With the two compared states relaxed and with the full k-points, the best other state lies 46 meV per Co higher. The list leaves out further states, from +105 up."]}}